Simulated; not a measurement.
{"formula": "W4Cr5", "space_group": "I4/mmm", "property": "orbital make-up of the electronic states", "method": {"name": "r²SCAN, with Löwdin's projections of the states", "program": "our DFT code", "known_error": "In our tests on 61 crystals, our DFT code and VASP agreed within 0.05 eV on a centre and 1 point on a share nine times in ten, but another choice of orbitals often changes a share by 10 to 60% of itself, and typically moves a centre by 0.1 eV, or by 0.3 for an early metal's d and 0.7 for a metal's p."}, "notes": ["Our DFT code projects the states on free atoms' orbitals, made orthogonal by Löwdin's method, and our own script averages over energy, so counts and shares are approximate.", "A shell's centre is the mean energy of the middle 80% of its filled states, over all its element's atoms, and its marks are the means around their 10% and 90% points. Its count includes its share of the bonds, so a formally empty shell has one too.", "Energies are from the Fermi level, and states are counted down to −17 eV. A shell may have gaps between its marks, so its centre is a mean and needn't be a level. Weight in a distant band can pull a mark far out, and the centre too.", "Densities of states are of both spins, and are converged to about 5%, except beside narrow peaks and in dips. Those at the Fermi level are averaged over about 0.1 eV, so beside a steep edge they take in its tail.", "The rest of the states lies in shells that aren't named, such as most elements' outer s, or in no orbital, as between the atoms. Most metals' empty p shells aren't projected on, so their neighbours' counts and shares take in part of that weight.", "These states are calculated without spin–orbit coupling, which would split W 5d.", "The remaining notes are on the crystal's structure and ground state.", "r²SCAN puts the magnetic metals Cr, Fe and Co too low in energy beside many of their compounds, so one that has been made can seem unstable, most of all where that element is among its competing phases.", "r²SCAN can give a metal moments that are too large, or that the real one lacks, and can choose the wrong order.", "r²SCAN's large moments on Cr made several metals' volumes over 5% too large in our tests."], "values": {"filled_shells": {"W 5d": {"electrons_per_atom": 5.0, "centre_eV": -2.98, "lower_mark_eV": -5.0, "upper_mark_eV": -1.0}, "Cr 3d": {"electrons_per_atom": 5.0, "centre_eV": -2.35, "lower_mark_eV": -4.1, "upper_mark_eV": -1.0}}, "states_at_the_fermi_level_per_eV_per_atom": 0.27, "mean_states_per_eV_per_atom_in_ranges_from_the_fermi_level": {"−1.5 to 0 eV": 0.79, "−0.3 to 0 eV": 0.28, "0 to 0.3 eV": 0.25, "0 to 1.5 eV": 1.09}, "shares_at_the_fermi_level_percent": {"W 5d": 41, "Cr 3d": 39, "the rest": 19}, "states_at_the_fermi_level_per_eV_per_atom_of_its_element": {"W 5d": 0.25, "Cr 3d": 0.19}}, "structure": {"cell": {"a": 9.12, "c": 3.053}, "sites": [["W", "8i", 0.328, 0, 0], ["Cr", "2a", 0, 0, 0], ["Cr", "8h", 0.3347, 0.3347, 0]], "relaxed_in": "r²SCAN", "starting_structure": "a calculated one from the Alexandria database"}, "ground_state": {"method": "r²SCAN", "program": "our DFT code", "energy_above_hull_meV_per_atom": 160, "magnetic_order": "antiferromagnetic"}, "notes_on_the_results": {"notes": ["Within 1.5 eV of the Fermi level the density of states, per eV and atom and averaged over about 0.1 eV, is highest (1.84) at +1.40 eV. Within 1.5 eV of the Fermi level it is lowest (0.24) at +0.15 eV."]}, "run_times": {"this_property": ["Our DFT code, r²SCAN single point with density of states (18 atoms, 192 k-points, 1,344-point k-mesh for the density of states, spin-polarised): 2.1 min on 16 vCPUs (Intel Xeon)."]}}